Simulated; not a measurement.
{"title": "H* + H* → H₂(g), at neighbouring atoms of two dimers in one row (Si–H and Si–H) on Si₀.₇₅Ge₀.₂₅(001)-2×1", "sort": "recombinative desorption", "process": "epitaxy on Si₀.₇₅Ge₀.₂₅ from the vapour, or its doping, pretreatment or contamination", "equation": "H* + H* → H₂(g)", "surface": "Si₀.₇₅Ge₀.₂₅(001)-2×1: rows of dimers, eight to a cell. It is clean but for the reacting site. The site is neighbouring atoms of two dimers in one row (Si and Si), which each bear H. In the equation, * marks a group on the surface.", "series": [{"series": "recombinative desorption, as the crystal changes (reaction: H* + H* → H₂(g); face: (001)-2×1; cover of the other sites: none; site: neighbouring atoms of two dimers in one row)", "what_changes": "the crystal", "here": "Si₀.₇₅Ge₀.₂₅, at neighbouring atoms of two dimers in one row (Si–H and Si–H)"}, {"series": "recombinative desorption, as the strain changes (reaction: H* + H* → H₂(g); crystal: Si₀.₇₅Ge₀.₂₅; face: (001)-2×1; cover of the other sites: none; at neighbouring atoms of two dimers in one row (Si–H and Si–H))", "what_changes": "the strain", "here": "none"}, {"series": "recombinative desorption, as the site changes (reaction: H* + H* → H₂(g); crystal: Si₀.₇₅Ge₀.₂₅; face: (001)-2×1; cover of the other sites: none)", "what_changes": "the site", "here": "at neighbouring atoms of two dimers in one row (Si–H and Si–H)"}, {"series": "recombinative desorption, as the reaction changes (crystal: Si₀.₇₅Ge₀.₂₅; face: (001)-2×1; cover of the other sites: none; site: neighbouring atoms of two dimers in one row)", "what_changes": "the reaction", "here": "H* + H* → H₂(g), at neighbouring atoms of two dimers in one row (Si–H and Si–H)"}, {"series": "recombinative desorption, as the cover of the other sites changes (reaction: H* + H* → H₂(g); crystal: Si₀.₇₅Ge₀.₂₅; face: (001)-2×1; at neighbouring atoms of two dimers in one row (Si–H and Si–H))", "what_changes": "the cover of the other sites", "here": "none"}], "method": {"slab": "The slab has 7 atomic layers, and was built at the weighted mean of the r²SCAN+rVV10 lattice constants of Si and Ge. Its atoms are in one fixed random arrangement, apart from the site's, and other arrangements would give other values. Its lowest two layers are held, as is the underside's ending of H. The top's reconstruction and cover were chosen, and weren't tested against others. For this record DFT relaxed all but the 64 held atoms of the slab's 146 (Ge₂₈Si₈₄H₃₄), in a periodic cell of 15.53 by 15.53 Å at 90° (2.41 nm²) that is 25 Å high.", "dft": "Plane-wave PAW DFT in our DFT code, with a cutoff of 510 eV (around which the plane waves fade out), the single k-point (0.25, 0.25), Gaussian smearing of 0.02 eV and a dipole correction. Each gas is one molecule in a box, at the same cutoff. Structures were converged on r²SCAN+rVV10's own forces, to 0.03 eV/Å unless a doubt says otherwise, by our optimiser, in which a learned potential only chooses the next point. Each energy is then a single point with a search for lower electronic states, magnetic ones included. The values in HSE06-D3(BJ), rev-vdW-DF2 and RPBE are such single points on r²SCAN+rVV10's structures, and not those methods' own minima or saddles. RPBE has no dispersion term, so can put a state that dispersion binds, as it does a large adsorbed molecule, far too high.", "search": "Paths were searched with the potential PET-MAD (PET-MAD-S 1.6, learned from r²SCAN without spin), with D3(BJ) added. From 1 choice of reacting atoms it relaxed 95 poses with the bonds half made, tried to climb from 1 of them to saddles, and drove the bonds from 10 other starts, and found 11 paths, repeats included. One of the lowest paths was then tried in DFT. Each saddle has a negative curvature in DFT, and was followed down on both sides. A lower path, or another reaction altogether, may exist.", "zero_point_terms": "They are harmonic, from the vibrations of 9 atoms at and around the reacting bonds, with all the others held. Each is for r²SCAN+rVV10's own states, and needn't suit a method whose value is between others."}, "known_errors": ["This sort of step missed our check against measurements. Against 6 measured barriers to the desorption of H₂ from Si, Ge and diamond, and of HCl and HBr from Ge, with zero-point terms added and the lowest of our mechanisms for each, r²SCAN+rVV10 was off by 0.33 eV on average (15% of their mean size), and too high in 4. On the same structures the error was 0.34 eV (15%) in HSE06-D3(BJ), 0.43 eV (19%) in rev-vdW-DF2, 0.49 eV (21%) in RPBE. Of 8 differences over 0.3 eV between those cases, r²SCAN+rVV10 had the right sign in 8, and was off by 0.63 eV (39%) on average. Most of the references rest on desorption peaks with an assumed prefactor, and are uncertain by about 15%. The largest misses, on diamond, are each for one mechanism. ", "In 94 random steps of this kind, a second search with two to four times the tries found a path more than 0.1 eV lower, or one with no barrier, in 6, where barriers averaged 1.0 eV. Six slower ones hadn't ended, and neither search can find a mechanism that wasn't among its routes.", "On our structures, mostly of non-metals, VASP's single points repeated 133 of r²SCAN+rVV10's barriers to 0.008 eV on average (1% of their mean size), and 159 reaction energies to 0.012 eV (1%). A finer k-mesh moved such values by under 0.01 eV on average (under 1%), and by 0.17 eV at most.", "Energies are electronic ones, extrapolated to no smearing, with no zero-point, thermal or entropy terms and no spin–orbit coupling. They hold for this slab and coverage, and the slab's size wasn't varied for this case."], "reacting_bonds": {"site_and_mechanism": "the two groups join and leave", "bonds_to_form": ["H145–H146"], "bonds_to_break": ["Si11–H145", "Si15–H146"]}, "outcome": "One saddle was found on the path.", "values": [{"quantity": "barrier", "definition": "The energy of the saddle less that of the surface before the step.", "eV": {"r²SCAN+rVV10": 2.01, "HSE06-D3(BJ)": 1.94, "rev-vdW-DF2": 1.79, "RPBE": 1.8}, "agreement": "The slab's 3 methods with dispersion span 0.22 eV, or 11% of r²SCAN+rVV10's value.", "zero_point_term_to_add_eV": {"r²SCAN+rVV10": -0.1}}, {"quantity": "reverse barrier", "definition": "The energy of the saddle less that of the path's end.", "eV": {"r²SCAN+rVV10": 0.27, "HSE06-D3(BJ)": 0.33, "rev-vdW-DF2": 0.31, "RPBE": 0.38}, "agreement": "The slab's 3 methods with dispersion span 0.06 eV, or 22% of r²SCAN+rVV10's value.", "zero_point_term_to_add_eV": {"r²SCAN+rVV10": 0.0}}, {"quantity": "reaction energy", "definition": "The energy of the products apart less that of the surface before the step. It's negative where the step releases energy. The surface after is the lowest of 3 relaxed forms.", "eV": {"r²SCAN+rVV10": 1.81, "HSE06-D3(BJ)": 1.71, "rev-vdW-DF2": 1.54, "RPBE": 1.39}, "agreement": "The slab's 3 methods with dispersion agree on the sign, and span 0.27 eV, or 15% of r²SCAN+rVV10's value. RPBE, without dispersion, has the same sign as r²SCAN+rVV10.", "zero_point_term_to_add_eV": {"r²SCAN+rVV10": -0.16}}, {"quantity": "reaction energy before anything leaves", "definition": "The energy of the path's end less that of the surface before the step.", "eV": {"r²SCAN+rVV10": 1.74, "HSE06-D3(BJ)": 1.61, "rev-vdW-DF2": 1.48, "RPBE": 1.42}, "agreement": "The slab's 3 methods with dispersion agree on the sign, and span 0.26 eV, or 15% of r²SCAN+rVV10's value. RPBE, without dispersion, has the same sign as r²SCAN+rVV10.", "zero_point_term_to_add_eV": {"r²SCAN+rVV10": -0.11}}, {"quantity": "desorption energy of what leaves", "definition": "The energy of the products apart less that of the path's end. It includes the surface's relaxation afterwards, and no barrier to it was searched for.", "eV": {"r²SCAN+rVV10": 0.06, "HSE06-D3(BJ)": 0.1, "rev-vdW-DF2": 0.07, "RPBE": -0.03}, "agreement": "The slab's 3 methods with dispersion agree on the sign, and span 0.04 eV.", "zero_point_term_to_add_eV": {"r²SCAN+rVV10": -0.05}}], "rate_constants": {"about": "log₁₀ of rates in s⁻¹ over one saddle at one site, by harmonic transition-state theory. Each takes its method's energies, and r²SCAN+rVV10's quantum vibrations of the atoms that the zero-point terms cover, with those under 50 cm⁻¹ raised to that. The spread is that of the methods with dispersion. It isn't the whole error, since tunnelling, other paths, anharmonic motion and the other atoms' entropy are left out. None is given where a barrier is too low for the theory, or from a molecule that the method binds by under 3kT. They haven't been checked against measurements, and aren't rates of growth or etching.", "tables": [{"of": "From the surface before the step over the saddle.", "rates": [{"celsius": 400, "log10_per_second": {"r²SCAN+rVV10": -1.2, "HSE06-D3(BJ)": -0.7, "rev-vdW-DF2": 0.5, "RPBE": 0.4}, "spread_in_decades": 1.7}, {"celsius": 600, "log10_per_second": {"r²SCAN+rVV10": 2.1, "HSE06-D3(BJ)": 2.6, "rev-vdW-DF2": 3.4, "RPBE": 3.3}, "spread_in_decades": 1.3}, {"celsius": 800, "log10_per_second": {"r²SCAN+rVV10": 4.2, "HSE06-D3(BJ)": 4.6, "rev-vdW-DF2": 5.3, "RPBE": 5.2}, "spread_in_decades": 1.1}, {"celsius": 1000, "log10_per_second": {"r²SCAN+rVV10": 5.7, "HSE06-D3(BJ)": 6.0, "rev-vdW-DF2": 6.6, "RPBE": 6.5}, "spread_in_decades": 0.9}]}]}, "notes": ["HSE06-D3(BJ)'s values are less sure, since the program warned of the surface before the step, the saddle, the path's end and the surface after the step (dispersion reference change)."], "states": {"about": "All of these are r²SCAN+rVV10's, unless a key names another method. An atom's number is its place in the cell, and a bonded neighbour is any atom within about 1.3 times the sum of the covalent radii, which at a saddle can be a mere contact. Energies count from the surface before the step, with any arriving gas far away. An imaginary wavenumber is from DFT's curvature along a direction that the optimiser's model gave, so its size is a lower limit. Stiff vibrations are the harmonic ones above 1300 cm⁻¹, of the atoms around the reacting bonds alone. Bader's charges are left out where their basins were doubtful, and on a slab with covalent bonds between like atoms, where their signs can mislead. Löwdin's are on another scale, and are too positive by the electrons that their orbitals miss, as their mean shows. A slab's gap and edges are those of the whole thin slab at its k-points, surface states and underside included, so they aren't the material's own. Those points omit Γ, so they can overstate even the slab's gap, and serve only to compare states. Where a molecule has no bound empty level, its LUMO is a state of its box. The dipole is the whole cell's, and is positive where its positive end is on top.", "in_order": [{"state": "the surface before the step", "is": "a minimum", "energy_eV": 0.0, "lengths_Å": {"H145–H146": 3.86, "Si11–H145": 1.49, "Si15–H146": 1.49}, "stiff_vibrations_per_cm": [2147, 2170], "bonded_neighbours_Å": {"Si11": "H145 1.49, Si27 2.35, Ge23 2.40, Ge12 2.51", "Si15": "H146 1.49, Si27 2.35, Si31 2.35, Si16 2.39", "H145": "Si11 1.49", "H146": "Si15 1.49"}, "loewdin_charges_e": {"Si11": 0.18, "Si15": 0.17, "H145": -0.05, "H146": -0.03, "mean of all atoms": 0.04}, "gap_eV": {"r²SCAN+rVV10": 0.62, "HSE06-D3(BJ)": 0.96}, "band_edges_from_the_vacuum_eV": {"r²SCAN+rVV10": {"highest_filled": -5.26, "lowest_empty": -4.64}, "HSE06-D3(BJ)": {"highest_filled": -5.38, "lowest_empty": -4.42}}, "dipole_e_Å": -0.22}, {"state": "the path's start", "is": "a minimum", "energy_eV": 0.0, "lengths_Å": {"H145–H146": 3.85, "Si11–H145": 1.49, "Si15–H146": 1.49}}, {"state": "the saddle", "is": "a saddle", "energy_eV": 2.01, "lengths_Å": {"H145–H146": 0.89, "Si11–H145": 1.93, "Si15–H146": 2.02}, "angles_deg": {"Si11–H145–H146": 130, "Si15–H146–H145": 137}, "imaginary_wavenumber_per_cm": 308, "stiff_vibrations_per_cm": [2031], "bonded_neighbours_Å": {"Si11": "Si27 2.33, Ge23 2.42, Ge12 2.51", "Si15": "Si27 2.34, Si16 2.36, Si31 2.40", "H145": "H146 0.89", "H146": "H145 0.89"}, "loewdin_charges_e": {"Si11": 0.19, "Si15": -0.06, "H145": -0.01, "H146": 0.05, "mean of all atoms": 0.04}, "gap_eV": {"r²SCAN+rVV10": 0.64, "HSE06-D3(BJ)": 1.01}, "dipole_e_Å": -0.21}, {"state": "the path's end", "is": "a minimum", "energy_eV": 1.74, "lengths_Å": {"H145–H146": 0.75, "Si11–H145": 2.92, "Si15–H146": 3.92}, "stiff_vibrations_per_cm": [4348], "bonded_neighbours_Å": {"Si11": "Si27 2.33, Ge23 2.36, Ge12 2.44", "Si15": "Si16 2.34, Si27 2.38, Si31 2.39", "H145": "H146 0.75", "H146": "H145 0.75"}, "loewdin_charges_e": {"Si11": 0.28, "Si15": -0.14, "H145": 0.04, "H146": 0.04, "mean of all atoms": 0.04}, "gap_eV": {"r²SCAN+rVV10": 0.6, "HSE06-D3(BJ)": 0.98}, "dipole_e_Å": -0.23}, {"state": "the surface after the step", "is": "a minimum", "bonded_neighbours_Å": {"Si11": "Si27 2.32, Ge23 2.36, Ge12 2.44", "Si15": "Si16 2.34, Si27 2.38, Si31 2.39"}, "loewdin_charges_e": {"Si11": 0.28, "Si15": -0.13, "mean of all atoms": 0.04}, "gap_eV": {"r²SCAN+rVV10": 0.6, "HSE06-D3(BJ)": 0.97}, "band_edges_from_the_vacuum_eV": {"r²SCAN+rVV10": {"highest_filled": -5.29, "lowest_empty": -4.7}, "HSE06-D3(BJ)": {"highest_filled": -5.44, "lowest_empty": -4.47}}, "dipole_e_Å": -0.27}, {"state": "the leaving gas", "is": "a molecule of H₂", "lengths_Å": {"H145–H146": 0.74}, "stiff_vibrations_per_cm": [4429], "bonded_neighbours_Å": {"H145": "H146 0.74", "H146": "H145 0.74"}, "loewdin_charges_e": {"H145": 0.04, "H146": 0.04, "mean of all atoms": 0.04}, "homo_lumo_gap_eV": {"r²SCAN+rVV10": 10.91, "HSE06-D3(BJ)": 11.49}}]}, "structures": {"about": "Positions in Å of the reacting groups and the atoms that hold them, with the vacuum along +z. The slab is periodic in its plane, so two bonded atoms may be printed a cell apart. The minima and saddles are r²SCAN+rVV10's.", "the path's start": "Si11 8.56 7.80 15.15; Ge12 11.05 7.77 15.47; Si15 8.50 11.64 15.02; Si16 10.85 11.62 14.61; Ge23 7.90 5.82 13.97; Si27 7.90 9.67 13.89; Si31 7.85 13.56 13.82; H145 7.91 7.85 16.50; H146 8.18 11.70 16.48", "the saddle": "Si11 8.67 7.93 14.96; Ge12 11.11 7.79 15.50; Si15 8.44 11.52 15.16; Si16 10.73 11.58 14.59; Ge23 7.87 5.83 14.05; Si27 7.92 9.75 13.71; Si31 7.85 13.48 13.91; H145 8.25 9.09 16.43; H146 8.24 9.99 16.47", "the path's end": "Si11 8.78 7.81 14.67; Ge12 11.09 7.77 15.48; Si15 8.42 11.65 15.33; Si16 10.65 11.62 14.61; Ge23 7.86 5.76 13.96; Si27 7.92 9.82 13.89; Si31 7.90 13.47 13.87; H145 7.31 7.60 17.18; H146 7.32 8.35 17.13"}, "run_times": ["relaxations with the learned potential PET-MAD and D3(BJ) (146 atoms): 72 s on 8 vCPUs (AMD EPYC).", "r²SCAN+rVV10 relaxation in our DFT code, with the learned potential PET-MAD choosing the steps, 9 runs (144 to 148 atoms): 93 to 212 s each on 16 vCPUs (AMD EPYC).", "r²SCAN+rVV10 single point in our DFT code, with a search for lower electronic states, 12 runs (144 to 146 atoms): 194 to 505 s each on 16 vCPUs (AMD EPYC, Intel Xeon).", "search for the step's paths with the learned potential PET-MAD and D3(BJ) (146 atoms): 983 s on 16 vCPUs (AMD EPYC).", "r²SCAN+rVV10 search for saddles and their ends in our DFT code, with the learned potential PET-MAD choosing the steps (146 atoms): 1,756 s on 16 vCPUs (AMD EPYC).", "r²SCAN+rVV10 relaxation of a molecule in our DFT code, with the learned potential PET-MAD choosing the steps (2 atoms): 14 s on 8 vCPUs (Intel Xeon).", "r²SCAN+rVV10 single point of a molecule in our DFT code, with a search for lower electronic states (2 atoms): 21 s on 8 vCPUs (Intel Xeon).", "rev-vdW-DF2 single point of a molecule in our DFT code, with a search for lower electronic states (2 atoms): 12 s on 8 vCPUs (Intel Xeon).", "RPBE single point of a molecule in our DFT code, with a search for lower electronic states (2 atoms): 6 s on 8 vCPUs (Intel Xeon).", "HSE06-D3(BJ) single point of a molecule in our DFT code, with a search for lower electronic states (2 atoms): 11 s on 8 vCPUs (Intel Xeon).", "rev-vdW-DF2 single point in our DFT code, with a search for lower electronic states (146 atoms): 106 s on 16 vCPUs (AMD EPYC).", "RPBE single point in our DFT code, with a search for lower electronic states (146 atoms): 82 s on 16 vCPUs (AMD EPYC).", "HSE06-D3(BJ) single point in our DFT code, with a search for lower electronic states (146 atoms): 31 s on one H200.", "rev-vdW-DF2 single points on 3 structures in our DFT code, with a search for lower electronic states (146 atoms): 290 s on 16 vCPUs (AMD EPYC).", "RPBE single points on 3 structures in our DFT code, with a search for lower electronic states (146 atoms): 300 s on 16 vCPUs (AMD EPYC).", "HSE06-D3(BJ) single points on 3 structures in our DFT code, with a search for lower electronic states (146 atoms): 63 s on one H200.", "r²SCAN+rVV10 force constants by finite differences in our DFT code, 4 runs (144 to 146 atoms): 587 to 1,301 s each on 16 vCPUs (AMD EPYC, Intel Xeon).", "r²SCAN+rVV10 force constants by finite differences in our DFT code (2 atoms): 26 s on 8 vCPUs (Intel Xeon)."]}